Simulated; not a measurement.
{"formula": "Ge2S3", "space_group": "Pnma", "property": "point defect", "of": {"defect": "Br on S's site", "site": ["S", "4c", 0.1759, 0.25, -0.0011]}, "method": {"name": "HSE06 supercell at one k-point, with the atoms held where r²SCAN+rVV10 left them after a search in PBEsol, and corrected for its size", "program": "VASP 6.6.1, with our DFT code for the band gap and the permittivities, and pydefect 0.10.1 for the correction"}, "notes": ["Only the nearest neighbours are listed, so longer bonds may be left out."], "caution": "Some of these results are doubtful; see the notes after them.", "values": {"host_band_gap_eV": 0.99, "stable_charges": [1, 0], "further_charges_may_be_stable": true, "transition_levels": [{"charges": "+1/0", "above_valence_band_eV": null, "below_conduction_band_eV": null}]}, "structure": {"cell": {"a": 8.741, "b": 3.472, "c": 13.639}, "sites": [["Ge", "4c", 0.0546, 0.25, 0.1631], ["Ge", "4c", 0.1523, 0.25, 0.5518], ["S", "4c", 0.025, 0.25, 0.3962], ["S", "4c", 0.1759, 0.25, -0.0011], ["S", "4c", 0.2664, 0.25, 0.709]], "relaxed_in": "r²SCAN+rVV10", "starting_structure": "a guess, made by putting other elements into another crystal's structure, and relaxing or resizing it with learned potentials"}, "ground_state": {"method": "r²SCAN+rVV10", "program": "our DFT code", "energy_above_hull_meV_per_atom": 83, "magnetic_order": "none"}, "notes_on_the_results": {"notes": ["Charges from +1 to −1 were calculated, in a supercell of 80 atoms whose images lie 11.2 Å apart. There, at one mean-value k-point, away from Γ, VASP relaxed twelve defect structures with PBEsol, and then, with r²SCAN+rVV10, the best at each charge that the defect held. A relaxation stops, often at its first step in the second functional, once it is predicted to gain under 4 meV more in the first or 8 meV in the second, and that gain is counted. One that runs out of steps may have up to 50 meV left. The size correction (after Kumagai and Oba) uses a static permittivity of 13 to 21 by axis. Of three sites it is on the one that is lowest at a charge of +1, by 0.12 and 0.21 eV in PBEsol. Its other charges were started only there, and on another site its levels may differ.", "VASP then ran HSE06 on three of the defect's structures and on the perfect cell, with the atoms held. Those are the states that were stable in r²SCAN or might become so, and the hybrid hasn't tested any other charge. The valence-band top is the perfect cell's highest level, moved by r²SCAN's step from its k-point to the true top, and the gap of 1.0 eV is HSE06's by our DFT code.", "A carrier is widely spread in the hybrid. In so small a cell its exchange with itself and the size correction then make its level too deep, so that isn't settled.", "As the Fermi level rises through the gap, the defect's charge goes from +1 to 0. (+1/0) isn't settled, and came out 0.82 eV above the valence-band top and 0.17 eV below the conduction-band bottom. No negative state was found to be stable in the gap (though the crossing (0/−1) lies only 0.10 eV inside the conduction band).", "Counting from the valence-band top, the study from r²SCAN+rVV10's energies, in the same gap, has (+1/0) not settled.", "At a charge of +1, it has 3 Ge at 2.73 to 2.96 Å, where S had 3 Ge at 2.41 to 2.48 Å. At a charge of 0, with one unpaired electron and 54% of the atoms' spin on four Ge and four S, it has 3 Ge at 2.74 to 2.93 Å, where S had 3 Ge at 2.41 to 2.48 Å.", "At a charge of 0 a carrier has a wide orbital, which in so small a cell gains up to 0.08 eV too much by exchange with itself, so it may be bound that much less. At a charge of 0 the structure wasn't relaxed in the hybrid, and may spread the electron too far in so polar a crystal, so its level may be deeper.", "Not every starting structure settled in the search for a distortion that traps an electron at a charge of +1, so a lower state at a charge of 0 may have been missed. At a charge of −1 the extra electrons spread widely from each of the search's usual starting structures that settled in PBEsol, whose conduction band lies too low. So four distorted starting structures were relaxed again at a k-point where that band lies 0.21 eV higher. None gave a settled structure with those electrons localised in the gap. A DX centre isn't ruled out.", "The remaining notes are on the crystal's structure and ground state.", "At its size, the gap in r²SCAN+rVV10 is typically 20 to 40% too narrow, by our tests, and can be under half the real one."], "on_the_method": {"known_error": "Twenty donors' levels were 0.13 eV from measured ones on average, but the eight deeper than 0.1 eV were 0.3 off and the worst 1.2."}}, "run_times": {"this_property": ["Our DFT code, r²SCAN single point, 2 runs (20 atoms): 10 s (20 k-points) and 21 s (96 k-points) on 4 vCPUs.", "Our DFT code, r²SCAN single point with band energies, 2 runs (20 atoms, 60 k-points): 8 s (bands at 26 k-points) and 14 s (bands at 85 k-points) on 16 vCPUs (AMD EPYC).", "Our DFT code, r²SCAN single point with band energies (20 atoms, 60 k-points, bands at 7 k-points): 15 s on 4 vCPUs (AMD EPYC).", "Our DFT code, HSE06 single point with band energies (20 atoms, 32 k-points, bands at 5 k-points): 3.5 min on 32 vCPUs (AMD EPYC).", "Our DFT code, r²SCAN single point with band energies (20 atoms, 72 k-points, bands at 4 k-points): 23 s on 4 vCPUs (Intel Xeon).", "Our DFT code, r²SCAN DFPT Γ-point phonons, permittivity and Born charges with their ground state (20 atoms, 96 k-points, further k-points of its own for the field's response): 1.8 min on 16 vCPUs (AMD EPYC).", "pydefect, finite-size charge corrections, 14 runs: 2 to 3 s each on 4 vCPUs, summing to 30 s.", "Its runs, timed or not, include those on the perfect crystal, and the semilocal search for the defect's structures."]}}